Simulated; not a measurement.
{"formula": "MgBi2", "space_group": "I4/mmm", "property": "orbital make-up of the electronic states", "method": {"name": "r²SCAN+rVV10, with Löwdin's projections of the states", "program": "our DFT code", "known_error": "In our tests on 61 crystals, our DFT code and VASP agreed within 0.05 eV on a centre and 1 point on a share nine times in ten, but another choice of orbitals often changes a share by 10 to 60% of itself, and typically moves a centre by 0.1 eV, or by 0.3 for an early metal's d and 0.7 for a metal's p."}, "notes": ["Our DFT code projects the states on free atoms' orbitals, made orthogonal by Löwdin's method, and our own script averages over energy, so counts and shares are approximate.", "A shell's centre is the mean energy of the middle 80% of its filled states, over all its element's atoms, and its marks are the means around their 10% and 90% points. Its count includes its share of the bonds, so a formally empty shell has one too.", "Energies are from the Fermi level, and states are counted down to −17 eV. A shell may have gaps between its marks, so its centre is a mean and needn't be a level. Weight in a distant band can pull a mark far out, and the centre too.", "Densities of states are of both spins, and are converged to about 5%, except beside narrow peaks and in dips. Those at the Fermi level are averaged over about 0.1 eV, so beside a steep edge they take in its tail.", "The rest of the states lies in shells that aren't named, such as most elements' outer s, or in no orbital, as between the atoms. Most metals' empty p shells aren't projected on, so their neighbours' counts and shares take in part of that weight.", "These states are calculated without spin–orbit coupling, which would split Bi 6p."], "caution": "The crystal's structure or ground state is in some doubt; see the notes after the results.", "structure": {"cell": {"a": 3.782, "c": 11.992}, "sites": [["Mg", "2a", 0, 0, 0], ["Bi", "4e", 0, 0, 0.3666]], "relaxed_in": "r²SCAN+rVV10", "starting_structure": "a calculated one from the Alexandria database"}, "values": {"filled_shells": {"Bi 6s": {"electrons_per_atom": 1.9, "centre_eV": -10.97, "lower_mark_eV": -12.4, "upper_mark_eV": -6.7}, "Bi 6p": {"electrons_per_atom": 3.6, "centre_eV": -2.65, "lower_mark_eV": -5.6, "upper_mark_eV": -0.6}}, "states_at_the_fermi_level_per_eV_per_atom": 0.42, "mean_states_per_eV_per_atom_in_ranges_from_the_fermi_level": {"−1.5 to 0 eV": 0.48, "−0.3 to 0 eV": 0.43, "0 to 0.3 eV": 0.43, "0 to 1.5 eV": 0.52}, "shares_at_the_fermi_level_percent": {"Bi 6p": 84, "Bi 6s": 2, "the rest": 14}, "states_at_the_fermi_level_per_eV_per_atom_of_its_element": {"Bi 6s": 0.011, "Bi 6p": 0.53}}, "ground_state": {"method": "r²SCAN+rVV10", "program": "our DFT code", "energy_above_hull_meV_per_atom": 142, "magnetic_order": "none"}, "notes_on_the_results": {"notes": ["Within 1.5 eV of the Fermi level the density of states, per eV and atom and averaged over about 0.1 eV, is highest (0.63) at +1.00 eV. Within 1.5 eV of the Fermi level it is lowest (0.42) at −0.40 eV.", "The remaining notes are on the crystal's structure and ground state.", "Another structure of this formula, one from the Materials Project in space group C2/m, lies 31 meV per atom below the crystal."]}, "run_times": {"this_property": ["Our DFT code, r²SCAN+rVV10 single point with density of states (3 atoms, 10×10×10 k-mesh, 18×18×18 k-mesh for the density of states): 26 s on 4 vCPUs (Intel Xeon)."]}}